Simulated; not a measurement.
{"formula": "Na2PbReCl8", "space_group": "P2/m", "property": "effective masses", "method": {"name": "r²SCAN+rVV10 without spin–orbit coupling or phonons, as the bare bands' conductivity masses, averaged over each edge's carriers at 300 K", "program": "The DFT code and BoltzTraP2 26.3.1"}, "notes": ["A carrier's mass is the harmonic mean over directions.", "The distance to the next band is the least at one k-point, among the states within 0.1 eV of the edge.", "Spin–orbit coupling on its heavy atoms can change the masses markedly.", "The moments are held in their order, which a real crystal may have lost at 300 K. Another order, even of nearly the same energy, can halve or double a heavy mass.", "Values are capped at 50 mₑ. A heavier mass is only rough, and the interpolation's noise can make it far too light.", "The remaining notes are on the crystal's structure and ground state.", "Without a U, the gap in r²SCAN+rVV10 of a compound with moments on an open d shell can be several times too narrow.", "With spin–orbit coupling a gap in r²SCAN+rVV10 is usually too narrow, so it needn't be nearer the real one than the gap without.", "The magnetic orders were compared without spin–orbit coupling, which is strong on Re, and can change which is lowest.", "r²SCAN+rVV10 can choose the wrong magnetic order, or give one to a crystal that really has none."], "caution": "Some of these results are doubtful; see the notes after them.", "values": {"electron_mass_mₑ": "over 50", "electron_masses_by_direction_mₑ": {"at 20° from c": 32, "at 20° from the normal to the bc plane": 44, "along b": "over 50"}, "electron_density_of_states_mass_mₑ": 11, "effective_density_of_conduction_states_at_300_K_per_cm3": 9.3e+20, "distance_to_the_next_conduction_band_of_its_spin_eV": 0.12, "hole_mass_mₑ": 0.91, "hole_masses_by_direction_mₑ": {"along [101]": 0.45, "along b": 0.94, "at 2° from [10−1]": "over 50"}, "hole_density_of_states_mass_mₑ": 2.7, "effective_density_of_valence_states_at_300_K_per_cm3": 1.1e+20, "distance_to_the_next_valence_band_of_its_spin_eV": 0.07}, "structure": {"cell": {"a": 6.092, "b": 8.226, "c": 6.293, "beta": 91.12}, "sites": [["Na", "2i", 0, 0.2534, 0], ["Pb", "1g", 0.5, 0, 0.5], ["Re", "1h", 0.5, 0.5, 0.5], ["Cl", "2m", 0.2326, 0, 0.1444], ["Cl", "2n", 0.2758, 0.5, 0.1889], ["Cl", "4o", 0.2737, 0.2963, 0.6463]], "relaxed_in": "r²SCAN+rVV10", "starting_structure": "a calculated one from the Alexandria database"}, "ground_state": {"method": "r²SCAN+rVV10", "program": "dft", "energy_above_hull_meV_per_atom": 79, "magnetic_order": "antiferromagnetic"}, "notes_on_the_results": {"notes": ["Electrons: 31.6 mₑ at 20° from c, 44.5 at 20° from the normal to the bc plane and 190 along b, with a harmonic mean of 50. Their density-of-states mass, with all bands and valleys, is 11.1 mₑ. At the edge's own wavevector, the next band of its spin lies 0.24 eV higher. Among the states within 0.1 eV of the edge, that vertical distance falls to about 0.12 eV.", "Holes: 0.45 mₑ along [101], 0.94 along b and 88 at 2° from [10−1], with a harmonic mean of 0.91. Their density-of-states mass, with all bands and valleys, is 2.71 mₑ. At the edge's own wavevector, the next band of its spin lies 0.24 eV lower. Among the states within 0.1 eV of the edge, that vertical distance falls to about 0.07 eV.", "The magnetic cell is twice as large as the crystal's primitive cell. That folds the bands, so the next band can be the same one, brought from another wavevector."], "on_the_method": {"known_error": "We have no test on magnets or on bands as narrow as its electrons', whose masses depend strongly on the functional, and whose real carriers often hop as small polarons."}}, "run_times": {"this_property": ["r²SCAN+rVV10 single point with band energies, 6 runs (24 atoms, 75 k-points, spin-polarised): from 53 s (bands at 156 k-points) to 2.7 min (bands at 320 k-points) on 16 vCPUs (Intel Xeon), summing to 11 min.", "BoltzTraP2, band interpolation and Boltzmann transport (24 atoms, 14 bands, 633 irreducible k-points): 16 s on 4 vCPUs (Intel Xeon).", "Together these used 2.9 vCPU-hours."]}}